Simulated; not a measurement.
{"formula": "SbS2", "space_group": "C2/m", "property": "large polarons", "method": {"name": "r²SCAN+rVV10, by Fröhlich's model and Feynman's solution of it, from the band masses, the Born charges and the vibrations at Γ, with the response to a field in r²SCAN", "program": "dft", "known_error": "In our tests on six simple semiconductors and halides, the electrons' coupling lay within 20% of the value that follows from measurements in five (listed by Devreese, arXiv:cond-mat/0004497) and was half of it in CuCl (whose measured phonon we took from memory), and holes, edges of d or f bands and compounds of Pb, Bi or Po weren't tested."}, "notes": ["Spin–orbit coupling is left out. Where an edge is made of the levels of Sb, other than s levels, it can change that carrier's mass severalfold, and the other values change with the mass.", "Masses are in electron masses, at the polar phonons' energy from each band edge, and α is the Fröhlich coupling. The model leaves out short-range forces, which can trap a carrier whatever its α.", "Here k is in the reciprocal vectors of the cell that is given.", "The remaining notes are on the crystal's structure and ground state.", "The gap in r²SCAN+rVV10 is typically 20 to 30% too narrow, by our tests."], "caution": "Some of these results are doubtful; see the notes after them.", "structure": {"cell": {"a": 15.302, "b": 3.91, "c": 11.586, "beta": 124.03}, "sites": [["Sb", "4i", 0.1174, 0, 0.4148], ["Sb", "4i", 0.1868, 0, 0.0783], ["S", "4i", 0.168, 0, 0.8527], ["S", "4i", 0.2874, 0, 0.6442], ["S", "4i", 0.4187, 0, 0.4486], ["S", "4i", 0.4686, 0, 0.0597]], "relaxed_in": "r²SCAN+rVV10", "starting_structure": "a calculated one from the Open Quantum Materials Database"}, "values": {"electron_frohlich_coupling": null, "electron_polaron_binding_meV": null, "electron_polaron_mass_m_e": null, "hole_frohlich_coupling": 1.59, "hole_polaron_binding_meV": 29, "hole_polaron_mass_m_e": 0.49, "mean_longitudinal_polar_phonon_meV": 19}, "ground_state": {"method": "r²SCAN+rVV10", "program": "dft", "energy_above_hull_meV_per_atom": 7, "magnetic_order": "none"}, "notes_on_the_results": {"notes": ["ε∞ is 10.68 and ε₀ is too large to be sure of, and 1/ε∞ − 1/ε₀, as a mean over directions, is 0.0849. The longitudinal polar modes that screen most lie between 7 and 33 meV. One mean stands for them only roughly.", "Electrons, at the zone-boundary point k = (1, 0, 0): the conductivity mass is 0.63, and α uses ⟨√m⟩² = 0.93. Summed over the polar modes, α is 2.33, and with a mean phonon of 18 meV the length √(ħ/2mω) is 15.1 Å. The polaron is bound by 42.9 meV, and its mass is 1.2. With the band's anisotropy, the coupling adds to the polaron's mass, to first order, as α = 3.16 would in a round band. By direction and band, the masses run from about 0.29 to 5.0 or more, so one mass stands for them only roughly. The conductivity mass and the polaron's mass are unsure, since they depend on how the band is interpolated and averaged between the calculated directions. The band is no ellipsoid, and by a rough estimate its warping could change the polaron's mass by a tenth to a fifth. None of these numbers for the electrons counts as a value, since in r²SCAN+rVV10 another valley, or a flat stretch of the band, lies within 0.05 eV of their edge, and the model leaves that out.", "Holes, at a point near k = (0.99, 0.26, −0.49): the conductivity mass is 0.35, and α uses ⟨√m⟩² = 0.40. Summed over the polar modes, α is 1.59, and with a mean phonon of 18 meV the length √(ħ/2mω) is 22.9 Å. The polaron is bound by 29.3 meV, and its mass is 0.49. With the band's anisotropy, the coupling adds to the polaron's mass, to first order, as α = 1.80 would in a round band. By direction and band, the masses run from about 0.23 to 1.7 or more, so one mass stands for them only roughly. Another valley at a point near k = (1, 0.23, 0), 0.06 eV further from the gap, is left out.", "Each band within 0.12 eV of an edge is calculated out to 0.4 Å⁻¹ from it, and interpolated smoothly between the calculated directions. The conductivity mass is from the carriers' mean squared speed in those bands, by Boltzmann's weights. Their kT is set to two fifths of the phonons' energy, so that a parabolic band's current would be carried at that energy.", "For the coupling and the range of masses, a band is taken as a parabola in each direction, which understates α and the polaron's mass where it flattens further out. Where it doesn't reach the phonons' energy, the parabola is fitted where it comes nearest to that, and is rough. In the coupling, a split-off band counts by its Boltzmann factor at 300 K, or is left out if it's over 0.04 eV away and flat in some direction. A polaron's mass is the conductivity mass times the factor that Feynman's whole solution gives for the ellipsoid that best fits its band.", "With so narrow a calculated gap, ε∞ and a light band's mass can be far off, and the polarons' values with them."]}, "run_times": {"this_property": ["r²SCAN+rVV10 finite-difference Γ-point phonons with their ground state (12 atoms, 54 k-points): 78 s on 16 vCPUs (AMD EPYC).", "r²SCAN DFPT permittivity and Born charges with their ground state (12 atoms, 54 k-points, further k-points of its own for the field's response): 45 s on 16 vCPUs (AMD EPYC).", "r²SCAN+rVV10 single point with band energies, 2 runs (12 atoms, 36 k-points): 9 s (bands at 105 k-points) and 18 s (bands at 393 k-points) on 16 vCPUs (AMD EPYC).", "r²SCAN+rVV10 single point with band energies, 4 runs (12 atoms, 36 k-points): from 7 s (bands at 1 k-point) to 9 s (bands at 15 k-points) on 4 vCPUs (AMD EPYC), summing to 32 s.", "Together these used 42 vCPU-minutes."]}}